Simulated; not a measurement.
{"formula": "BaLa2O4", "space_group": "Pnma", "property": "orbital make-up of the electronic states", "method": {"name": "r²SCAN, with Löwdin's projections of the states", "program": "our DFT code", "known_error": "In our tests on 61 crystals, our DFT code and VASP agreed within 0.05 eV on a centre and 1 point on a share nine times in ten, but another choice of orbitals often changes a share by 10 to 60% of itself, and typically moves a centre by 0.1 eV, or by 0.3 for an early metal's d and 0.7 for a metal's p."}, "notes": ["Our DFT code projects the states on free atoms' orbitals, made orthogonal by Löwdin's method, and our own script averages over energy, so counts and shares are approximate.", "A shell's centre is the mean energy of the middle 80% of its filled states, over all its element's atoms, and its marks are the means around their 10% and 90% points. Its count includes its share of the bonds, so a formally empty shell has one too.", "What a shell has below the lowest energy that is counted, as in the 2s bands of N, O and F, is left out, so its count can be short.", "Energies are from the valence-band top, and states are counted down to −12 eV, or −17 for Ba 5p. A shell may have gaps between its marks, so its centre is a mean and needn't be a level. Weight in a distant band can pull a mark far out, and the centre too.", "The shares of the highest filled and the lowest empty state are means over any states that are degenerate with them. Those within 0.3 eV can differ, since a flatter band nearby can outweigh that state.", "The rest of the states lies in shells that aren't named, such as most elements' outer s, or in no orbital, as between the atoms. Most metals' empty p shells aren't projected on, so their neighbours' counts and shares take in part of that weight.", "The empty d shell of Ba is projected on for the shares, and not for the counts.", "The d shells of Ba and La are wide enough to take in part of the neighbours' states, so their weight in the filled states can be too high.", "The f shell of La is empty in the free atom, so its count is mixed in from other states, and its weight in the filled states depends much on the projection.", "r²SCAN puts the empty f levels of La too low, so their share of the lowest empty states can be too high.", "These states are calculated without spin–orbit coupling, which would split Ba 5p.", "The remaining notes are on the crystal's structure and ground state.", "The gap in r²SCAN is typically 20 to 30% too narrow, by our tests."], "caution": "The crystal's structure or ground state is in some doubt; see the notes after the results.", "structure": {"cell": {"a": 10.715, "b": 3.703, "c": 12.652}, "sites": [["Ba", "4c", 0.2508, 0.25, 0.1456], ["La", "4c", 0.0733, 0.25, 0.8851], ["La", "4c", 0.0844, 0.25, 0.3886], ["O", "4c", 0.0685, 0.25, 0.5777], ["O", "4c", 0.2853, 0.25, 0.8219], ["O", "4c", 0.3726, 0.25, 0.5163], ["O", "4c", 0.4913, 0.25, 0.2837]], "relaxed_in": "r²SCAN", "starting_structure": "a calculated one from the Materials Project"}, "values": {"filled_shells": {"Ba 5p": {"electrons_per_atom": 5.9, "centre_eV": -10.96, "lower_mark_eV": -11.2, "upper_mark_eV": -10.4}, "La 5d": {"electrons_per_atom": 1.2, "centre_eV": -1.65, "lower_mark_eV": -2.3, "upper_mark_eV": -0.7}, "La 4f": {"electrons_per_atom": 0.2, "centre_eV": -0.8, "lower_mark_eV": -1.8, "upper_mark_eV": -0.2}, "O 2p": {"electrons_per_atom": 4.9, "centre_eV": -1.12, "lower_mark_eV": -2.0, "upper_mark_eV": -0.3}}, "shares_within_0.3_eV_of_the_valence_band_top_percent": {"O 2p": 88, "La 4f": 3, "La 5d": 2, "Ba 5d": 1, "the rest": 6}, "shares_within_0.3_eV_of_the_conduction_band_bottom_percent": {"Ba 5d": 46, "La 5d": 38, "O 2p": 8, "La 4f": 5, "the rest": 3}, "shares_of_the_highest_filled_state_percent": {"O 2p": 88, "La 4f": 2, "Ba 5d": 1, "La 5d": 1, "the rest": 7}, "shares_of_the_lowest_empty_state_percent": {"Ba 5d": 48, "La 5d": 38, "O 2p": 8, "La 4f": 3, "the rest": 3}}, "ground_state": {"method": "r²SCAN", "program": "our DFT code", "energy_above_hull_meV_per_atom": 0, "magnetic_order": "none"}, "notes_on_the_results": {"notes": ["The highest energy at which Ba 5p holds most of the states is −10.48 eV, and the next band begins 8.00 eV above that.", "The remaining notes are on the crystal's structure and ground state.", "Learned potentials relaxed some other structures of this formula and put them higher, and DFT didn't calculate them, so one may still be lower."]}, "run_times": {"this_property": ["Our DFT code, r²SCAN single point with density of states, 2 runs (28 atoms, 63 k-points, 450-point k-mesh for the density of states): 87 s to 3.7 min each on 16 vCPUs (Intel Xeon).", "Of these, the runs added for the analysis of the shells used 59 vCPU-minutes.", "Of these, the runs added for the analysis of the band edges used 23 vCPU-minutes."]}}